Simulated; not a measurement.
{"formula": "MoB2", "space_group": "R-3m", "property": "lattice thermal conductivity", "of": {"temperature_K": 600}, "method": {"name": "the phonons' Boltzmann equation with three-phonon, four-phonon and isotope scattering but none by electrons, and wave-like tunnelling between branches, on forces from r²SCAN", "program": "The DFT code, phono3py 4.13 and FourPhonon 1.3, with our own scripts for the force constants", "known_error": "In our test on six metals, against the lattice's part in published calculations that have the electrons' scattering, three came within 15% and three were about 2 to 4 times too high, and four carbides and nitrides that we checked for their high values were 4 to 9 times too high."}, "notes": ["The conductivity is a mean over directions, for the perfect lattice as it is at 0 K, whether or not that survives to this temperature.", "The force constants were fitted to the forces in 124 randomly displaced supercells, without the long-range forces of Born charges, which need a gap.", "In r²SCAN the crystal has no gap, or one of under 0.1 eV. Heat that electrons carry, which is most of a good metal's, is left out, and so is their scattering of phonons. In our test, InAs, InSb and black phosphorus, whose calculated gaps are under 0.1 eV, came within 13% of their measured conductivities. Cu, TiC and θ-TaN came within 15% of the lattice's part in published calculations that have that scattering, but W was 4 times as high. Al was about 2 to 3.5 times as high as published even without it.", "The strongest bonds set the cubic forces' share, which says little of a loosely held atom.", "The carriers' medians are weighted by the heat that each mode carries, and that of the free path needn't be the product of the other two. These medians follow whichever modes still carry the heat, so more scattering can raise them.", "Branches are counted from the lowest at each wavevector.", "The phonons' mesh has 2,025 wavevectors, and a listed mode's share of the heat is that of all its equivalent wavevectors together. The modes nearest Γ also stand for the longer waves that the mesh misses, so their shares, and those of the lowest frequencies, depend on the mesh.", "Tunnelling between branches is in the conductivity, and is left out of the shares of the heat and of the medians. Tunnelling isn't calculated again for any figure in grains, with one isotope or without four-phonon scattering.", "The grains' walls are taken to scatter every phonon.", "The heat capacity and the diffusivity too are the vibrations' alone.", "The supercells' electrons are smeared by 0.2 eV, which weakens any anomaly that comes from the Fermi surface.", "Wavevectors q are in the reciprocal axes of the conventional cell."], "caution": "Some of these results are doubtful; see the notes after them.", "values": {"conductivity_W_per_m_K": 33, "conductivity_by_axis_W_per_m_K": {"a": 35, "b": 35, "c": 28}, "isotopically_pure_conductivity_W_per_m_K": 39, "conductivity_in_100_nm_grains_W_per_m_K": 17, "lattice_thermal_diffusivity_mm2_per_s": 8.2, "isochoric_heat_capacity_MJ_per_m3_K": 3.98, "heat_carriers": {"median_free_path_nm": 100, "median_speed_km_per_s": 5.0, "median_lifetime_ps": 19, "percent_of_heat_capacity_that_carries_half_the_heat": 0.95}, "frequency_below_which_heat_is_carried_cm-1": {"50%": 131, "90%": 230}, "percent_of_heat_by_frequency_cm-1": {"0 to 50": 4, "50 to 100": 28, "100 to 150": 29, "150 to 200": 23, "200 to 250": 8, "250 to 300": 1, "300 to 350": 0, "350 to 400": 0, "400 to 450": 1, "450 to 500": 1, "over 500": 5}, "percent_of_heat_by_branch": {"1": 24, "2": 27, "3": 33, "4": 3, "5": 5, "6": 1, "7 to 18": 6}, "modes_that_carry_the_most_heat": [{"branch": 3, "at": "q = (1/15, 0, 0)", "equivalent_wavevectors": 6, "frequency_cm-1": 78, "speed_km_per_s": 8.8, "lifetime_ps": 49, "percent_of_heat": 5.5}, {"branch": 3, "at": "q = (0, 1/15, 1/3)", "equivalent_wavevectors": 6, "frequency_cm-1": 91, "speed_km_per_s": 8.7, "lifetime_ps": 39, "percent_of_heat": 3.5}, {"branch": 3, "at": "q = (1/15, 1/15, 1/3)", "equivalent_wavevectors": 12, "frequency_cm-1": 137, "speed_km_per_s": 7.5, "lifetime_ps": 30, "percent_of_heat": 3.0}, {"branch": 3, "at": "q = (1/15, 0, 1/3)", "equivalent_wavevectors": 6, "frequency_cm-1": 95, "speed_km_per_s": 8.8, "lifetime_ps": 32, "percent_of_heat": 2.8}, {"branch": 1, "at": "q = (1/15, 0, 0)", "equivalent_wavevectors": 6, "frequency_cm-1": 48, "speed_km_per_s": 5.6, "lifetime_ps": 45, "percent_of_heat": 2.0}, {"branch": 3, "at": "q = (1/15, 1/15, 0)", "equivalent_wavevectors": 6, "frequency_cm-1": 129, "speed_km_per_s": 7.5, "lifetime_ps": 33, "percent_of_heat": 1.8}, {"branch": 3, "at": "q = (0, 1/15, 2/3)", "equivalent_wavevectors": 6, "frequency_cm-1": 125, "speed_km_per_s": 8.3, "lifetime_ps": 27, "percent_of_heat": 1.6}, {"branch": 1, "at": "q = (1/15, 0, 1/3)", "equivalent_wavevectors": 6, "frequency_cm-1": 55, "speed_km_per_s": 5.4, "lifetime_ps": 44, "percent_of_heat": 1.5}], "heat_capacity_weighted_anharmonic_linewidth_percent_of_frequency": 0.84, "cubic_forces_at_classical_thermal_displacements_percent_of_harmonic": 18, "four_phonon_percent_of_heat_carrying_phonons_scattering": 4, "tunnelling_percent_of_conductivity": 1}, "structure": {"cell": {"a": 3.014, "c": 20.861}, "sites": [["Mo", "6c", 0, 0, 0.0755], ["B", "6c", 0, 0, 0.1816], ["B", "6c", 0, 0, 0.3322]], "relaxed_in": "r²SCAN", "starting_structure": "a calculated one from the Materials Project"}, "ground_state": {"method": "r²SCAN", "program": "dft", "energy_above_hull_meV_per_atom": 0, "magnetic_order": "none"}, "notes_on_the_results": {"notes": ["Its phonons live so long that scattering by electrons, which is left out, may well dominate. So the conductivity may be several times too high, and fall too fast with temperature.", "The conductivity would be 5% higher without four-phonon scattering, and 2% lower in the relaxation-time approximation.", "Our own correction for the longest sound waves, which phono3py's mesh samples poorly, gives 10% of the conductivity.", "A separate calculation of its harmonic spectrum, by frozen waves, found no imaginary mode at its own wavevectors."]}, "run_times": {"this_property": ["Drawing of randomly displaced supercells: 2 s on 4 vCPUs (AMD EPYC).", "r²SCAN single point, 100 runs: from 4 s (18 atoms, 128 k-points) to 57 s (30 atoms, 175 k-points) on 16 vCPUs, summing to 21 min.", "r²SCAN single point, 28 runs (18 atoms): from 15 s to 33 s (both of those: 96 k-points) on 4 vCPUs, summing to 9.1 min.", "phono3py and FourPhonon, phonon Boltzmann transport with three-phonon scattering and randomly sampled four-phonon processes, after a fit of force constants to given forces (6 atoms, 2,025 three-phonon q-points): 3.4 min on 16 vCPUs (AMD EPYC).", "Together these used 7.2 vCPU-hours."]}}